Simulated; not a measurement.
{"formula": "K2Co3AcF12", "space_group": "R-3", "property": "a calculation that gave no result", "of": {"calculation": "a sum over the Fermi surface"}, "method": {"name": "a sum over the Fermi surface, for the crystal as relaxed in r²SCAN+U (U = 2.3 eV on Co)", "program": "dft"}, "notes": ["The remaining notes are on the crystal's structure and ground state.", "r²SCAN+U can choose the wrong magnetic order, or give one to a crystal that really has none.", "With a U, an order of the d orbitals can distort a crystal far more than it really does."], "caution": "The crystal's structure or ground state is in some doubt; see the notes after the results.", "structure": {"cell": {"a": 7.524, "c": 16.551}, "sites": [["K", "6c", 0, 0, 0.3862], ["Co", "9d", 0.5, 0, 0.5], ["Ac", "3a", 0, 0, 0], ["F", "18f", 0.0387, 0.5157, 0.3833], ["F", "18f", 0.0857, 0.5444, 0.8063]], "relaxed_in": "r²SCAN+U (U = 2.3 eV on Co)", "starting_structure": "a calculated one from the Alexandria database"}, "ground_state": {"method": "r²SCAN+U", "program": "dft", "energy_above_hull_meV_per_atom": 66, "magnetic_order": "ferromagnetic", "kind_of_order_is_decided_in_this_method": false}, "notes_on_the_results": {"notes": ["The sums over the Fermi surface didn't settle. Its pockets are too small for the densest k-meshes that were used.", "The remaining notes are on the crystal's structure and ground state.", "The crystal's structure is within 0.1 Å of space group R-3m.", "The crystal's relaxation began in space group R-3m with 18 atoms in the primitive cell, and didn't keep that symmetry.", "The magnetic order is undecided, since the lowest states are too close to rank with confidence.", "The ground state's Fermi level lies about 0.2 eV above a gap of about 0.7 eV, with 2 electrons between them for every 18 atoms, and about 0.2 eV below a gap of about 2.6 eV, with 1 hole between them for every 18 atoms.", "The crystal comes out as a metal with its U, which suits insulators: a U favours moments, and an order of charges or orbitals that would open a gap can be missed."]}, "run_times": {"this_calculation": ["r²SCAN+U single point with band energies, 32 runs (18 atoms, 400 k-points, spin-polarised): from 99 s (bands at 56 k-points) to 4.6 min (bands at 445 k-points) on 16 vCPUs (Intel Xeon), summing to 99 min.", "BoltzTraP2, band interpolation and Boltzmann transport, 5 runs (18 atoms, 3 bands): from 2 s (56 irreducible k-points) to 41 s (2,940 irreducible k-points) on 4 vCPUs (AMD EPYC), summing to 52 s.", "BoltzTraP2, band interpolation and Boltzmann transport (18 atoms, 3 bands, 8,455 irreducible k-points): 3.5 min on 32 vCPUs (Intel Xeon).", "Together these used 28 vCPU-hours."]}}